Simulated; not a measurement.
{"formula": "Zr3SnO", "space_group": "Cmcm", "property": "plasma frequency and Fermi velocity", "method": {"name": "r²SCAN", "program": "The DFT code and BoltzTraP2 26.3.1", "known_error": "In our tests on 28 metals, its plasma frequencies missed the measured ones by 13% in the median and were mostly too high, most of all in the magnets Fe and FeSn, at 1.7 and 2.6 times the measured."}, "notes": ["BoltzTraP2 interpolated the bands from 551 irreducible k-points. The sums over the Fermi surface are at 300 K, without spin–orbit coupling. The plasma frequency is Drude's, unscreened. All electrons are taken to have one mean free path λ, which isn't calculated. Correlations that make electrons heavier are left out."], "structure": {"cell": {"a": 3.552, "b": 11.428, "c": 8.974}, "sites": [["Zr", "4c", 0, 0.0434, 0.25], ["Zr", "8f", 0, 0.3706, 0.0428], ["Sn", "4c", 0, 0.7483, 0.25], ["O", "4a", 0, 0, 0]], "relaxed_in": "r²SCAN", "starting_structure": "a calculated one from the Alexandria database"}, "values": {"plasma_frequency_eV": 3.15, "rms_fermi_velocity_1e5_m_per_s": 3.46, "resistivity_times_mean_free_path_1e-16_ohm_m2": 18.6, "lowest_plasma_frequency_eV": 2.39, "highest_plasma_frequency_eV": 3.56, "resistivity_times_mean_free_path_along_best_axis_1e-16_ohm_m2": 15.7, "resistivity_times_mean_free_path_along_worst_axis_1e-16_ohm_m2": 27.9}, "ground_state": {"method": "r²SCAN", "program": "dft", "energy_above_hull_meV_per_atom": 98, "magnetic_order": "none"}, "notes_on_the_results": {"notes": ["The plasma frequency is 3.56 eV along c, 3.36 along a and 2.39 along b, with a root mean square of 3.15. On their own k-mesh, these sums have 0.57 states per eV and atom at the Fermi level.", "The resistivity times λ is 15.7 × 10⁻¹⁶ Ω m² along a, 16.2 along c and 27.9 along b, with a harmonic mean of 18.6."]}, "run_times": {"this_property": ["r²SCAN single point with band energies, 5 runs (10 atoms, 288 k-points): from 10 s (bands at 88 k-points) to 19 s (bands at 551 k-points) on 16 vCPUs (AMD EPYC), summing to 71 s.", "BoltzTraP2, band interpolation and Boltzmann transport, 3 runs (10 atoms, 8 bands): from 3 s (88 irreducible k-points) to 4 s (551 irreducible k-points) on 4 vCPUs (Intel Xeon), summing to 11 s.", "Together these used 20 vCPU-minutes."]}}